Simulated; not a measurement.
{"formula": "LaTl", "space_group": "Pm-3m", "property": "optical response and colour of a metal", "method": {"name": "r²SCAN", "program": "dft", "known_error": "In our tests on 21 metals, its reflectance near 633 nm missed the measured one by 4 percentage points in the median, but by 19 to 28 in copper, TiN and AuAl₂, and in an earlier test by 38 in VN."}, "notes": ["The spectrum is that of independent particles, without local fields or spin–orbit coupling. The free electrons' damping isn't calculated, but taken as 0.1 eV. The transitions between bands are smeared by 0.1 eV, and their lifetimes, which would smooth peaks and dips, are left out.", "A reflectance is a flat surface's at normal incidence, and the colour is that of its mirror reflection in daylight. They and ε are means over polarisations. The film is free-standing and has that mean ε, and the sunlight is AM1.5G. The sphere is far smaller than the wavelength, and a value for a range is a mean over photon energy.", "r²SCAN misplaces the f levels of La, so the transitions from or to them are unreliable.", "The lowest plasmon is taken as the first energy at which ε₁ rises through zero with an ε₂ under 2, or under 5 if that zero is sharp. The strongest peak of energy loss can lie far higher. Over 8 eV ε₁ often grazes zero, so the plasmon can be many eV wide, and another zero could have counted. Its energy hasn't been tested against measurement."], "values": {"unscreened_plasma_energy_of_free_electrons_eV": 3.57, "lowest_plasmon_eV": 10.6, "interband_onset_eV": null, "reflectance_percent": {"450 nm": 53, "550 nm": 63, "633 nm": 63, "650 nm": 63}, "permittivity_at_633_nm": {"ε1": -8.2, "ε2": 22}, "interband_ε2": {"0.5 eV": 31, "0.75 eV": 47, "1 eV": 45, "1.25 eV": 41, "1.5 eV": 29, "2 eV": 21, "3 eV": 7.7, "5 eV": 10}, "plasmonic_quality_−ε1/ε2_at_633_nm": 0.38, "colour_CIELAB": {"L*": 83, "a*": -3, "b*": 8, "C*": 9}, "sunlight_absorbed_by_an_opaque_piece_percent": 38, "daylight_through_a_10_nm_film_percent": 25, "absorption_of_a_small_sphere_in_water_um2_per_um3": {"400 to 700 nm": 22, "700 to 1350 nm": 4.3}, "mean_interband_ε2_from_800_to_2500_nm": 41}, "structure": {"cell": {"a": 3.977}, "sites": [["La", "1a", 0, 0, 0], ["Tl", "1b", 0.5, 0.5, 0.5]], "relaxed_in": "r²SCAN", "starting_structure": "a measured one from the Crystallography Open Database"}, "ground_state": {"method": "r²SCAN", "program": "dft", "energy_above_hull_meV_per_atom": 0, "magnetic_order": "none"}, "notes_on_the_results": {"notes": ["The mean ε₁ first rises through zero at 0.45 eV, but with an ε₂ of 40 that is too damped to count as a plasmon. The lowest zero that is sharp, or has little loss, is the plasmon at 10.60 eV.", "Up to 8 eV, the mean ε₂ of the transitions between bands has local peaks of 54 at 0.9 eV, 13 at 3.4 eV and 12 at 4.9 eV. It is already over 1 at 0.3 eV, the lowest energy that is looked at, so no onset is given. A clear window, in which it stays under 1 just above the plasmon, is looked for only where the plasmon lies under 5 eV.", "Between 0.5 and 5 eV, a small sphere of it in water absorbs with its most prominent peak at 3.80 eV, where its cross-section for each volume is 65 μm² per μm³ and ε is −2.6 + 6.2i. The sphere's plasmon needs ε₁ near −3.5 and a small ε₂."]}, "run_times": {"this_property": ["r²SCAN single point with independent-particle optics (2 atoms, 11×11×11 k-mesh, 30 empty bands): 41 s on 4 vCPUs (AMD EPYC)."]}}